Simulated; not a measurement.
{"title": "On SnF₄(001), one Sn atom takes 2 H in exchange for the surface's halide", "sort": "ligand exchange", "process": "A model of a step in thermal atomic layer etching. Materials and reagents are varied systematically, so this pair needn't be a known or workable etch.", "surface": "SnF₄(001). The reacting atom is one of the top Sn atoms, chosen for its low coordination. It starts with 6 F as neighbours, of which 2 F are terminal.", "notation": "Each energy is that of its equation's right side less the left, so it's negative where energy is released. What isn't in square brackets is a gas.", "series": [{"series": "On fluorides and fluorinated surfaces, a metal atom takes 2 H in exchange for the surface's halide", "what_changes": "the surface", "here": "SnF₄(001)"}, {"series": "On SnF₄(001), one Sn atom takes 2 of an anionic ligand in exchange for the surface's halide", "what_changes": "the ligand", "here": "H"}, {"series": "On SnF₄(001), one Sn atom takes one H after another", "what_changes": "their number", "here": 2}], "method": {"slab": "The slab was cut from the crystal, at r²SCAN+rVV10's lattice, as a stoichiometric and nonpolar one whose ending the learned potential PET-MAD chose. Both its sides were relaxed in r²SCAN+rVV10 before its lowest atoms were held. For this record DFT relaxed all but the 40 held atoms of the slab's 150 (Sn₃₀F₁₂₀), in a periodic cell of 12.84 by 12.84 Å at 90° (1.65 nm²) that is 30 Å high.", "dft": "Plane-wave PAW DFT in our DFT code, with a cutoff of 570 eV (around which the plane waves fade out), the Γ point alone, Gaussian smearing of 0.02 eV and a dipole correction. Each gas is one molecule in a box, at the same cutoff. Structures were converged on r²SCAN+rVV10's own forces, to 0.03 eV/Å unless a doubt says otherwise, by our optimiser, in which a learned potential only chooses the next point. Each energy is then a single point with a search for lower electronic states, magnetic ones included. The values in HSE06-D3(BJ), rev-vdW-DF2, RPBE and ωB97M-V are such single points on r²SCAN+rVV10's structures, and not those methods' own minima or saddles. RPBE has no dispersion term, so can put a state that dispersion binds, as it does a large adsorbed molecule, far too high.", "search": "Each changed surface was searched with the potential PET-MAD-S 1.6, learned from r²SCAN without spin, with D3(BJ) added, in 144 to 480 relaxations from random starts, short hot dynamics, ligands placed anew and hops of anions. Only forms in which every ligand is whole and bonded to the reacting atom, and no other metal atom has moved by over 1.6 Å, were counted. Those counts include a deeper search, from new starts and with more moves of anions, for the surface with 2 H on its Sn atom and 2 F fewer and the surface without its Sn atom and 4 F. The vacancy was also searched without the limit on moves, which gained 0.1 eV at most. Molecules' shapes and spins were searched with the learned potential OrbMol-v2. DFT relaxed the lowest one or few of each, and its own lowest is given. A lower form may exist.", "crystal": "The bulk crystal is SnF₄ in the space group I4/mmm, relaxed in r²SCAN+rVV10, with a 6×6×7 mesh of k-points."}, "known_errors": ["This sort missed our check against the temperatures at which chlorosilanes and TiCl₄ begin to etch fluoride powders, which tests only an order. Over 17 cases, the energy of an atom's whole removal from one flat face in r²SCAN+rVV10 put 28 of 38 like pairs (74%) in the measured order, where the mark was 75% and chance gives 50%. Those cases rest on seven slabs, and no other ligand or sort of surface was tested.", "A search with twice the effort and another seed led DFT to a form of one of the changed surfaces over 0.1 eV lower in 11 of 46 repeated cases (by up to 1.33 eV). Those repeats were made without any deeper search. On halides, slabs with 1.5 to 2.1 times the atoms changed 12 cases' energies by 0.076 eV on average (2.1% of their mean size), and by at most 0.22. VASP, on the same structures and where it found the same total moments, changed 26 cases' energies by 0.035 eV on average (1.3% of their mean size), and by at most 0.18. A finer k-mesh changed 24 cases' energies by 0.007 eV on average (0.2% of their mean size), and by at most 0.08.", "With two or more ligands on the atom, one search alone can miss a far lower form. ", "Molecules and crystals passed our check of the changes between like cases, against measured or tabulated enthalpies, which include the vibrations that these energies lack. r²SCAN+rVV10's mean errors, with their shares of the enthalpies' mean size, were 0.17 eV (5%) for 19 sublimations of halides, 0.10 eV (9%) for 13 gaseous dimers and adducts, 0.31 eV (33%) for 9 gas reactions that each exchange two to four F for Cl (half of it from InF₃ alone) and 0.33 eV (35%) for 4 reactions that form gaseous acetylacetonates. In the first two groups its values mostly lie above the enthalpies. On r²SCAN+rVV10's structures the four shares were 4, 8, 50 and 52% in HSE06-D3(BJ); 11, 10, 39 and 46% in rev-vdW-DF2; 43, 42, 41 and 53% in RPBE; 4, 5, 35 and 24% in ωB97M-V.", "Energies are electronic ones, extrapolated to no smearing, with no zero-point, thermal or entropy terms and no spin–orbit coupling. They hold for this slab and coverage, and the slab's size wasn't varied for this case.", "These are differences between minima. No barrier was calculated, nor any decomposition of the ligands, and each gas is the one written molecule, though some would condense or form larger ones."], "values": [{"quantity": "energy to take up the last ligand from its acid", "definition": "[the surface with 1 H on its Sn atom and 1 F fewer] + H₂ → [the surface with 2 H on its Sn atom and 2 F fewer] + HF", "eV": {"r²SCAN+rVV10": 0.57, "HSE06-D3(BJ)": 0.2, "rev-vdW-DF2": 0.36, "RPBE": 0.12, "ωB97M-V": 0.38}, "agreement": "The 4 methods with dispersion agree on the sign, and span 0.37 eV, or 65% of r²SCAN+rVV10's value. RPBE, without dispersion, has the same sign as r²SCAN+rVV10."}, {"quantity": "energy for the atom to leave with its ligands", "definition": "[the surface with 2 H on its Sn atom and 2 F fewer] → [the surface without its Sn atom and 4 F] + SnH₂F₂", "eV": {"r²SCAN+rVV10": 4.35, "HSE06-D3(BJ)": 4.07, "rev-vdW-DF2": 3.28, "RPBE": 1.66, "ωB97M-V": 4.19}, "agreement": "The 4 methods with dispersion agree on the sign, and span 1.07 eV, or 25% of r²SCAN+rVV10's value. RPBE, without dispersion, has the same sign as r²SCAN+rVV10."}, {"quantity": "energy for the atom to leave as its plain halide", "definition": "[the starting surface] → [the surface without its Sn atom and 4 F] + SnF₄", "eV": {"r²SCAN+rVV10": 4.56, "HSE06-D3(BJ)": 4.04, "rev-vdW-DF2": 3.28, "RPBE": 1.47, "ωB97M-V": 4.3}, "agreement": "The 4 methods with dispersion agree on the sign, and span 1.28 eV, or 28% of r²SCAN+rVV10's value. RPBE, without dispersion, has the same sign as r²SCAN+rVV10."}, {"quantity": "energy of the whole removal from this site", "definition": "[the starting surface] + 2 H₂ → [the surface without its Sn atom and 4 F] + SnH₂F₂ + 2 HF", "eV": {"r²SCAN+rVV10": 5.12, "HSE06-D3(BJ)": 4.21, "rev-vdW-DF2": 3.72, "RPBE": 1.83, "ωB97M-V": 4.6}, "agreement": "The 4 methods with dispersion agree on the sign, and span 1.40 eV, or 27% of r²SCAN+rVV10's value. RPBE, without dispersion, has the same sign as r²SCAN+rVV10."}, {"quantity": "energy of the whole removal from the bulk crystal", "definition": "[one Sn atom's share of the bulk crystal] + 2 H₂ → SnH₂F₂ + 2 HF", "eV": {"r²SCAN+rVV10": 2.69, "HSE06-D3(BJ)": 1.91, "rev-vdW-DF2": 1.91, "RPBE": 0.65, "ωB97M-V": 2.26}, "agreement": "The 4 methods with dispersion agree on the sign, and span 0.78 eV, or 29% of r²SCAN+rVV10's value. RPBE, without dispersion, has the same sign as r²SCAN+rVV10."}, {"quantity": "energy to take up the last ligand from another reagent", "definition": "[the surface with 1 H on its Sn atom and 1 F fewer] + SiH₄ → [the surface with 2 H on its Sn atom and 2 F fewer] + SiH₃F", "eV": {"r²SCAN+rVV10": -0.59, "HSE06-D3(BJ)": -0.8, "rev-vdW-DF2": -0.74, "RPBE": -0.85, "ωB97M-V": -0.72}, "agreement": "The 4 methods with dispersion agree on the sign, and span 0.21 eV, or 36% of r²SCAN+rVV10's value. RPBE, without dispersion, has the same sign as r²SCAN+rVV10."}, {"quantity": "energy of the whole removal from this site by that reagent", "definition": "[the starting surface] + 2 SiH₄ → [the surface without its Sn atom and 4 F] + SnH₂F₂ + 2 SiH₃F", "eV": {"r²SCAN+rVV10": 2.81, "HSE06-D3(BJ)": 2.22, "rev-vdW-DF2": 1.52, "RPBE": -0.12, "ωB97M-V": 2.39}, "agreement": "The 4 methods with dispersion agree on the sign, and span 1.29 eV, or 46% of r²SCAN+rVV10's value. RPBE, without dispersion, has the opposite sign to r²SCAN+rVV10."}], "notes": ["In the search for the surface with 1 H on its Sn atom and 1 F fewer, the learned potential met a form 0.70 eV below its own lowest, in which a ligand broke up or bonded to another atom than a metal's, and which DFT didn't calculate. That form was passed over, so the state may be metastable.", "In the search for the surface with 2 H on its Sn atom and 2 F fewer, the learned potential met a form 0.71 eV below its own lowest, in which a ligand broke up or bonded to another atom than a metal's, and which DFT didn't calculate. That form was passed over, so the state may be metastable.", "With 2 H, 1 H lies under the surface, and no way there was calculated. So that state's energy isn't that of binding on top."], "states": {"about": "All of these are r²SCAN+rVV10's, unless a key names another method. An atom's number is its place in the cell, and a bonded neighbour is any atom within about 1.3 times the sum of the covalent radii. A slab's gap and edges are those of the whole thin slab at its k-points, surface states and underside included, so they aren't the material's own. Where a molecule has no bound empty level, its LUMO is a state of its box. The dipole is the whole cell's, and is positive where its positive end is on top. Numbers differ from state to state. Positions are those of the reacting atom, its ligands and their bonded neighbours, or of the atoms around a vacancy, with the vacuum along +z.", "each": [{"state": "the starting surface", "formula": "Sn₃₀F₁₂₀", "bonded_neighbours_Å": {"Sn13": "F79 1.87, F80 1.89, F78 2.03, F83 2.03, F117 2.03, F92 2.03"}, "bonds_that_tie_it_to_the_surface_Å": {"Sn13": [2.03, 2.03, 2.03, 2.03]}, "bader_charges_e": {"Sn13": 2.87}, "gap_eV": {"r²SCAN+rVV10": 4.47, "HSE06-D3(BJ)": 5.94}, "band_edges_from_the_vacuum_eV": {"r²SCAN+rVV10": {"highest_filled": -11.32, "lowest_empty": -6.85}, "HSE06-D3(BJ)": {"highest_filled": -12.55, "lowest_empty": -6.61}}, "dipole_e_Å": 0.0, "positions_Å": "Sn13 6.42 0.00 15.54; F78 7.06 1.93 15.56; F79 6.42 0.00 17.41; F80 6.42 0.00 13.65; F83 8.35 -0.64 15.56; F92 5.78 -1.93 15.56; F117 4.49 0.64 15.56"}, {"state": "the surface with 1 H on its Sn atom and 1 F fewer", "formula": "Sn₃₀HF₁₁₉", "other_starts_relaxed_by_dft_lie_higher_by_eV": [0.21], "bonded_neighbours_Å": {"Sn13": "H150 1.67, F79 1.89, F91 2.07, F82 2.07, F116 2.07, F78 2.07"}, "bonds_that_tie_it_to_the_surface_Å": {"Sn13": [2.07, 2.07, 2.07, 2.07]}, "ligands'_bonds_to_metal_atoms_Å": ["H: H150–Sn13 1.67"], "rise_from_its_starting_place_Å": 0.13, "bader_charges_e": {"Sn13": 2.5, "H150": -0.2}, "gap_eV": {"r²SCAN+rVV10": 4.49, "HSE06-D3(BJ)": 5.6}, "dipole_e_Å": 0.3}, {"state": "the surface with 2 H on its Sn atom and 2 F fewer", "formula": "Sn₃₀H₂F₁₁₈", "other_starts_relaxed_by_dft_lie_higher_by_eV": [0.0], "bonded_neighbours_Å": {"Sn13": "H149 1.67, H150 1.67, F115 2.13, F78 2.13, F90 2.13, F81 2.13"}, "bonds_that_tie_it_to_the_surface_Å": {"Sn13": [2.13, 2.13, 2.13, 2.13]}, "ligands'_bonds_to_metal_atoms_Å": ["H: H149–Sn13 1.67", "H: H150–Sn13 1.67"], "rise_from_its_starting_place_Å": 0.08, "bader_charges_e": {"Sn13": 2.17, "H149": -0.25, "H150": -0.23, "sum over the ligands": -0.48}, "gap_eV": {"r²SCAN+rVV10": 4.11, "HSE06-D3(BJ)": 5.06}, "band_edges_from_the_vacuum_eV": {"r²SCAN+rVV10": {"highest_filled": -10.83, "lowest_empty": -6.72}, "HSE06-D3(BJ)": {"highest_filled": -11.54, "lowest_empty": -6.48}}, "dipole_e_Å": 0.04, "positions_Å": "Sn13 6.42 0.00 15.62; F78 7.11 2.01 15.67; F81 8.43 -0.69 15.68; F90 5.73 -2.01 15.68; F115 4.41 0.69 15.67; H149 6.42 0.00 13.95; H150 6.42 0.00 17.29"}, {"state": "H₂", "formula": "H₂", "bonded_neighbours_Å": {"H1": "H2 0.74"}, "bader_charges_e": {"H1": 0.0, "H2": 0.0}}, {"state": "HF", "formula": "HF", "bonded_neighbours_Å": {"H1": "F2 0.92"}, "bader_charges_e": {"H1": 0.72, "F2": -0.72}}, {"state": "the surface without its Sn atom and 4 F", "formula": "Sn₂₉F₁₁₆", "other_starts_relaxed_by_dft_lie_higher_by_eV": [0.0, 0.07, 0.16], "bonded_neighbours_Å": {"F82": "Sn4 1.90", "F78": "Sn21 1.90", "F77": "Sn10 1.86", "F79": "Sn20 1.90", "Sn21": "F113 1.88, F78 1.90, F114 1.92, F123 2.08, F112 2.10, F143 2.13", "Sn15": "F92 1.86, F93 1.88, F102 2.00, F124 2.01, F91 2.04", "Sn10": "F77 1.86, F70 1.88, F67 2.00, F68 2.01, F69 2.04", "Sn20": "F105 1.89, F79 1.90, F111 2.02, F75 2.03, F99 2.04, F110 2.04"}, "gap_eV": {"r²SCAN+rVV10": 3.42, "HSE06-D3(BJ)": 4.88}, "dipole_e_Å": 0.05, "positions_Å": "Sn10 7.72 16.62 15.20; Sn15 5.11 9.08 15.18; Sn20 5.14 15.41 11.73; Sn21 2.71 14.12 15.61; F77 7.22 15.30 16.40; F78 4.50 13.52 15.63; F79 5.30 15.49 13.62; F82 8.34 12.18 15.63"}, {"state": "SnH₂F₂", "formula": "SnH₂F₂", "bonded_neighbours_Å": {"Sn1": "H3 1.70, H2 1.70, F5 1.91, F4 1.91"}, "bader_charges_e": {"Sn1": 2.02, "H2": -0.29, "H3": -0.29, "F4": -0.73, "F5": -0.73}, "homo_lumo_gap_eV": {"r²SCAN+rVV10": 7.12, "HSE06-D3(BJ)": 8.05}, "positions_Å": "Sn1 8.01 8.16 7.76; H2 9.23 9.13 7.08; H3 6.77 7.42 6.87; F4 7.17 9.20 9.13; F5 8.88 6.78 8.76"}, {"state": "SnF₄", "formula": "SnF₄", "bonded_neighbours_Å": {"Sn1": "F5 1.88, F4 1.88, F2 1.88, F3 1.88"}, "bader_charges_e": {"Sn1": 2.72, "F5": -0.68}}, {"state": "SiH₄", "formula": "SiH₄", "bonded_neighbours_Å": {"Si1": "H2 1.48, H4 1.48, H3 1.48, H5 1.48"}, "bader_charges_e": {"Si1": 2.77, "H5": -0.69}}, {"state": "SiH₃F", "formula": "SiH₃F", "bonded_neighbours_Å": {"Si1": "H3 1.48, H2 1.48, H4 1.48, F5 1.60"}, "bader_charges_e": {"Si1": 2.96, "H4": -0.7, "F5": -0.87}}]}, "run_times": ["r²SCAN+rVV10 relaxation in our DFT code, with the learned potential PET-MAD choosing the steps, 14 runs (145 to 150 atoms): 55 to 190 s each on 16 vCPUs (AMD EPYC, Intel Xeon).", "r²SCAN+rVV10 single point in our DFT code, with a search for lower electronic states, 14 runs (145 to 150 atoms): 74 to 342 s each on 16 vCPUs (AMD EPYC, AMD EPYC 9755, Intel Xeon, Intel Xeon 6975P-C).", "search for low forms with the learned potential PET-MAD and D3(BJ), 7 runs (145 to 150 atoms): 1,597 to 8,498 s each on 16 vCPUs (AMD EPYC, Intel Xeon).", "search for low forms with the learned potential PET-MAD and D3(BJ) (150 atoms): 3,029 s on 32 vCPUs (AMD EPYC).", "rev-vdW-DF2 single point in our DFT code, with a search for lower electronic states, 5 runs (145 to 150 atoms): 54 to 139 s each on 16 vCPUs (AMD EPYC, Intel Xeon).", "RPBE single point in our DFT code, with a search for lower electronic states, 5 runs (145 to 150 atoms): 41 to 105 s each on 16 vCPUs (AMD EPYC, Intel Xeon 6975P-C).", "HSE06-D3(BJ) single point in our DFT code, with a search for lower electronic states, 2 runs (145 to 150 atoms): 19 to 20 s each on one H200.", "ωB97M-V single point in our DFT code, with a search for lower electronic states, 2 runs (145 to 150 atoms): 34 to 40 s each on one H200.", "HSE06-D3(BJ) single point in our DFT code, with a search for lower electronic states (150 atoms): 18 s on one H100.", "ωB97M-V single point in our DFT code, with a search for lower electronic states (150 atoms): 38 s on one H100.", "HSE06-D3(BJ) single point in our DFT code, with a search for lower electronic states, 2 runs (145 to 150 atoms): 587 to 1,003 s each on 16 vCPUs (Intel Xeon, Intel Xeon 6975P-C).", "ωB97M-V single point in our DFT code, with a search for lower electronic states, 2 runs (145 to 150 atoms): 1,337 to 2,132 s each on 16 vCPUs (AMD EPYC, Intel Xeon 6975P-C).", "search for a molecule's low forms with the learned potential OrbMol-v2, 6 runs (2 to 5 atoms): 11 to 16 s each on 8 vCPUs (AMD EPYC, Intel Xeon).", "r²SCAN+rVV10 relaxation of a molecule in our DFT code, with the learned potential OrbMol-v2 choosing the steps, 6 runs (2 to 5 atoms): 10 to 50 s each on 16 vCPUs (AMD EPYC, Intel Xeon).", "r²SCAN+rVV10 single point of a molecule in our DFT code, with a search for lower electronic states, 6 runs (2 to 5 atoms): 32 to 86 s each on 8 vCPUs (AMD EPYC, Intel Xeon).", "rev-vdW-DF2 single point of a molecule in our DFT code, with a search for lower electronic states, 6 runs (2 to 5 atoms): 16 to 42 s each on 8 vCPUs (AMD EPYC, Intel Xeon).", "RPBE single point of a molecule in our DFT code, with a search for lower electronic states, 6 runs (2 to 5 atoms): 8 to 21 s each on 8 vCPUs (AMD EPYC, Intel Xeon).", "HSE06-D3(BJ) single point of a molecule in our DFT code, with a search for lower electronic states, 5 runs (2 to 5 atoms): 19 to 51 s each on 8 vCPUs (AMD EPYC, Intel Xeon).", "ωB97M-V single point of a molecule in our DFT code, with a search for lower electronic states, 5 runs (2 to 5 atoms): 66 to 215 s each on 8 vCPUs (AMD EPYC, Intel Xeon).", "HSE06-D3(BJ) single point of a molecule in our DFT code, with a search for lower electronic states (5 atoms): 10 s on one H200.", "ωB97M-V single point of a molecule in our DFT code, with a search for lower electronic states (5 atoms): 13 s on one H200.", "r²SCAN+rVV10 single point of the bulk crystal in our DFT code, with a search for lower electronic states (5 atoms): 7 s on 16 vCPUs (AMD EPYC).", "rev-vdW-DF2 single point of the bulk crystal in our DFT code, with a search for lower electronic states (5 atoms): 5 s on 16 vCPUs (AMD EPYC).", "RPBE single point of the bulk crystal in our DFT code, with a search for lower electronic states (5 atoms): 6 s on 16 vCPUs (AMD EPYC).", "HSE06-D3(BJ) single point of the bulk crystal in our DFT code, with a search for lower electronic states (5 atoms): 16 s on one H200.", "ωB97M-V single point of the bulk crystal in our DFT code, with a search for lower electronic states (5 atoms): 18 s on one H100."]}